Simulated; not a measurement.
{"formula": "MnNi4", "space_group": "I4/m", "property": "Bader charges", "method": {"name": "r²SCAN, with Bader's analysis of the density", "program": "our DFT code", "known_error": "In our tests on over 100 crystals, our DFT code's and VASP's mean charges of an element differed by 0.01 e in the median, and by about 0.3 e at most, in perchlorates, where our DFT code's match a calculation with all the electrons."}, "notes": ["A Bader charge is not an oxidation state: in a salt it's usually smaller, and in an alloy it also counts how the atoms share the space.", "Our own script averages the atoms' charges, and gives any maximum of the density on a bond between two like atoms of a non-metal or metalloid to those atoms.", "Electrons between the atoms, as in an electride, count as an atom's unless the density has a maximum there.", "The remaining notes are on the crystal's structure and ground state.", "r²SCAN can give a metal moments that are too large, or that the real one lacks, and can choose the wrong order."], "structure": {"cell": {"a": 5.593, "c": 3.552}, "sites": [["Mn", "2a", 0, 0, 0], ["Ni", "8h", 0.195, 0.4027, 0]], "relaxed_in": "r²SCAN", "starting_structure": "a calculated one from the Alexandria database"}, "values": {"mean_charges_e": {"Mn": 0.67, "Ni": -0.17}, "mean_basin_volumes_Å3": {"Mn": 10.2, "Ni": 11.3}}, "ground_state": {"method": "r²SCAN", "program": "our DFT code", "energy_above_hull_meV_per_atom": 54, "magnetic_order": "ferromagnetic"}, "run_times": {"this_property": ["Our DFT code, r²SCAN single point with Bader charges (5 atoms, 2,048 k-points, spin-polarised): 70 s on 4 vCPUs (AMD EPYC)."]}}